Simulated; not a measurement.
{"formula": "SrZr0.625Sn0.375O3", "space_group": "I4/mcm", "property": "random alloy", "of": {"alloy": "SrZr1-xSnxO3", "x": 0.375}, "method": {"name": "r²SCAN on a special quasirandom cell of 120 atoms, at 0 K and without the entropy of mixing; the gap is HSE06's without spin–orbit coupling, self-consistent on one k-point, plus what a dense mesh adds in the end members, and with degenerate band edges averaged", "program": "The DFT code, and icet 4.0 for the arrangement", "known_error": "We have no test on such alloys, and in our tests on seven alloys with a gap and no moments, whose interaction parameters were between 0 and 0.25 eV, those lay 0.03 eV from measured or fitted values on average, usually above."}, "notes": ["The distances are means over each shared site's 6 nearest atoms in the structure that is given, and leave out any bond that the cell has formed since."], "caution": "Some of these results are doubtful; see the notes after them.", "values": {"band_gap_eV": null, "end_members_gaps_in_this_structure_eV": {"SrZrO3": 5.22, "SrSnO3": 3.49}, "mixing_energy_meV_per_atom": -12.6, "interaction_parameter_eV_per_shared_site": -0.268, "formation_energy_eV_per_atom": -3.18, "density_g_per_cm3": 5.76, "volume_Å3_per_atom": 13.68, "volume_above_vegards_law_percent": 0.1, "mean_lengths_of_the_given_structures_bonds_Å": {"Zr–O": 2.09, "Sn–O": 2.07}}, "structure": {"cell": {"a": 5.777, "c": 8.198}, "sites": [["Sr", "4b", 0, 0.5, 0.25], [{"Zr": 0.625, "Sn": 0.375}, "4c", 0, 0, 0], ["O", "4a", 0, 0, 0.25], ["O", "8h", 0.2107, 0.7107, 0]], "relaxed_in": "r²SCAN", "starting_structure": "one between the relaxed SrZrO3 and SrSnO3, both begun in the structure of SrZrO3, which is a calculated one from the Materials Project"}, "ground_state": {"method": "r²SCAN", "program": "dft", "energy_above_hull_meV_per_atom": 8}, "notes_on_the_results": {"notes": ["The cell didn't keep the structure that is given, since the atoms of one kind of site moved 0.33 Å together, so its values are those of a distorted form.", "Its gap in HSE06 has no value. Taken as they stand, this cell's levels give 5.33 eV, but that is 0.8 eV above the line between the end members' gaps, which may come from a distortion that they weren't free to make, or from so small a cell's lack of the clusters that would narrow it.", "By a learned potential, SrZrO3 would distort in this structure and gain 6 meV per atom. Its energy and volume leave that out, while the alloy's cell was free to distort, so the mixing energy may be too low, and the departure from Vegard's law may be the distortion's.", "By a learned potential, SrSnO3 would distort in this structure and gain 4 meV per atom. Its energy and volume leave that out, while the alloy's cell was free to distort, so the mixing energy may be too low, and the departure from Vegard's law may be the distortion's.", "Among measured and predicted phases the hull is of Sr2ZrSnO6 (P2_1/c) and SrZrO3 (Pnma), and lies 21 meV per atom below the end members in this structure, from which the mixing energy is taken.", "The structure is the supercell's average, in SrZrO3's symmetry, and the atoms lie up to 0.40 Å from its sites. A learned potential took the relaxation's first steps, and DFT finished it.", "The formation energy is relative to fcc Sr (ferromagnetic in r²SCAN, unlike the real metal; the moments lower that metal by about 8 meV per Sr atom), grey Sn, ω-Zr (lower in r²SCAN than its usual form) and O₂ molecules."]}, "run_times": {"this_property": ["r²SCAN single point, 2 runs (10 atoms): 7 s (75 k-points, spin-polarised) and 7 s (7×7×7 k-mesh) on 4 vCPUs (AMD EPYC).", "r²SCAN relaxation (10 atoms, 75 k-points, 5 steps): 8 s on 4 vCPUs (AMD EPYC).", "r²SCAN single point with band energies, 3 runs (10 atoms, 75 k-points): from 4 s (bands at 6 k-points) to 9 s (bands at 60 k-points) on 4 vCPUs (AMD EPYC), summing to 20 s.", "The learned potential PET-MAD, first guess at the structure, which DFT may not use (10 atoms): 16 s on 4 vCPUs (AMD EPYC).", "r²SCAN single point, 4 runs (10 atoms): from 6 s to 10 s (both of those: 96 k-points) on 4 vCPUs (Intel Xeon), summing to 31 s.", "r²SCAN relaxation (10 atoms, 75 k-points, 5 steps): 7 s on 4 vCPUs (Intel Xeon).", "r²SCAN relaxation (120 atoms, 2×2×2 k-mesh, 8 steps): 4.5 min on 16 vCPUs (Intel Xeon).", "r²SCAN single point with band energies, 4 runs (10 atoms): from 6 s (75 k-points, bands at 24 k-points) to 8 s (75 k-points, bands at 64 k-points) on 4 vCPUs (Intel Xeon), summing to 26 s.", "r²SCAN single point with band energies (120 atoms, 1 k-point, bands at 11 k-points): 2.5 min on 16 vCPUs (Intel Xeon).", "The learned potential PET-MAD, relaxations of the shaken end members, with the choice of their supercell (120 atoms): 5.2 min on 4 vCPUs (AMD EPYC).", "HSE06 single point with band energies, 4 runs (10 atoms, bands at 4 k-points): from 12 s (75 k-points) to 20 s (12 k-points) on 16 vCPUs (Intel Xeon), summing to 63 s.", "icet and the learned potential PET-MAD, search for a special quasirandom structure, and its relaxation to start DFT from (120 atoms): 2.8 min on 4 vCPUs (AMD EPYC).", "r²SCAN+SOC single point with band energies, 2 runs (10 atoms, 12 k-points, bands at 4 k-points): 12 to 13 s each on 4 vCPUs (Intel Xeon).", "HSE06 single point with unfolded bands (120 atoms, 1 k-point, bands at 4 k-points): 49 min on 16 vCPUs (Intel Xeon).", "Together these used 16 vCPU-hours.", "Its runs, timed or not, include those on its pure end members."]}}